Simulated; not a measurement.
{"material": "amorphous SiO₂/largely crystalline HfO₂ with an oxide layer of 50% Ca and 50% V", "family": "dipole layers between amorphous silica and largely crystalline hafnia", "design": {"dopant": "V", "codopant": "Ca", "share": 50}, "added_cations_1e14_per_cm2": {"Ca": 3.63, "V": 3.63}, "method": "Learned potentials made this structure. NEP89 quenched the two films, and PET-MAD relaxed them, and then, with every mass set to 25 u, melted the middle of the stack at 5000 K, held it at 3200 K for 4.5 ps, cooled it to 1400 K in 9 ps and then to 100 K, and relaxed it. r²SCAN at 500 eV (PAW, Γ point, dipole correction) then relaxed it for up to 12 steps, towards 0.12 eV/Å. Atoms tagged 0 stayed where the potentials put them, and those tagged 2 moved as one body. The undoped stacks' and crystalline oxides' values were calculated beforehand in the DFT code, with the same PAW files. A threshold shift is the vacuum step of a blank, which is the same stack with a layer of HfO₂, less this stack's.", "check_against_measurements": "This method missed its check: for six elements, differences between mean shifts were 0.32 V off, where 0.25 was allowed and predicting no change gives 0.44. That supports a large change's direction, and not its size. The other quantities are unchecked. No measured shift was compared for Ca. No measured shift was compared for V.", "limits": "There is no silicon channel, gate metal or fixed charge, and the layer was put at the interface by hand. The potentials have no explicit long-range electrostatics. PET-MAD's energies favour large dipoles more than r²SCAN's do, so it probably exaggerates differences between layers. The slab's free faces can set its gap. The melt's height is fixed by an assumed volume for each oxide, which the added thickness mostly repeats.", "note": "This is one small glass. Its step scatters from glass to glass by 0.6 to 1.2 V, depending on the layer, so only the mean of many is a prediction. A state's shares are as the DFT code divides it among the atoms, and another division would give other shares.", "zero_of_the_shifts": "The blank only adds HfO₂ to HfO₂, which should shift nothing, yet its vacuum step lies 0.26 ± 0.05 V from that of the stack with no layer, for an unknown cause. So the zero of these shifts is unsure by about that much, and those from the blank were mostly more negative than the measured ones.", "threshold_shift_of_all_cells_V": {"mean": -0.454, "standard_error": 0.074, "cells": 126, "mean_from_the_stack_with_no_layer": -0.197}, "r2SCAN": {"vacuum_step_hafnia_less_silica_eV": -0.8, "slab_gap_eV": 2.161, "highest_filled_state_shares": {"O": 0.94, "Si": 0.0, "Hf": 0.06, "Ca": 0.0, "V": 0.0}, "lowest_empty_state_shares": {"O": 0.28, "Si": 0.0, "Hf": 0.01, "Ca": 0.01, "V": 0.7}, "threshold_shift_V": -0.495, "largest_force_left_eV_per_angstrom": 0.099, "dopants": {"Ca": {"effective_coordination_number": 4.31, "oxygen_bond_angstrom": 2.336, "share_of_its_oxygens_on_Si": 0.35, "share_of_its_oxygens_on_Hf": 0.29}, "V": {"effective_coordination_number": 3.78, "oxygen_bond_angstrom": 1.71, "share_of_its_oxygens_on_Si": 0.0, "share_of_its_oxygens_on_Hf": 0.47}}, "Si_O_Si_bridges": 46, "oxygens_on_one_Si": 4, "O_O_bonds": 0}, "structure_from_the_learned_potentials": {"cell_angstrom": [10.5, 10.5, 29.0], "elements": "O O Si O O O O Si O O O Si O O O Si O Si Si O O O O O O O Si O Si Si O O O Si O O Si O Si O Si O O O O Si O O Si O Si O O O O Si O O Si O O Si Si O O Si Si O Si Si O O O O Hf O O O O O O O O O Hf Hf O Hf Hf O O Hf O Hf O O O Hf O Hf Hf O O O O O O Hf Hf O O O Hf Hf O O Hf O Hf O O Hf O O O Hf O O O O Hf Hf O Hf O O O Hf O O O O Hf Hf Ca O O O O O O O O V V O O Ca Ca V O V Ca O O O", "tags": "1000100110000110010010110010011010101111100110011111001110000100111100112212111222122212111221121121212122212211121212112222122111122211211121211111111111111111111111", "positions_angstrom": [[6.427, 9.014, 9.748], [10.329, 9.98, 5.29], [3.38, 1.358, 5.993], [6.757, 5.049, 8.187], [0.444, 9.393, 9.94], [6.169, 8.656, 5.49], [4.841, 9.188, 7.672], [3.351, 8.691, 11.554], [5.42, 5.176, 12.812], [3.032, 5.545, 5.065], [8.821, 7.913, 5.366], [7.364, 7.682, 6.033], [7.902, 3.769, 6.218], [8.467, 7.334, 9.867], [2.544, 4.097, 11.485], [0.332, 0.782, 6.108], [10.494, 8.426, 7.398], [4.309, 2.016, 8.951], [10.331, 9.633, 8.487], [9.469, 2.91, 8.214], [7.592, 3.522, 12.915], [4.723, 3.605, 8.814], [5.264, 5.896, 10.246], [5.43, 0.84, 9.138], [10.488, 4.592, 6.51], [1.016, 7.548, 5.099], [10.381, 3.344, 9.49], [3.54, 8.05, 5.727], [9.413, 3.357, 6.653], [5.476, 6.456, 11.768], [9.661, 8.037, 12.011], [0.295, 0.471, 7.712], [0.965, 2.294, 10.051], [10.304, 8.426, 5.768], [4.318, 7.514, 12.083], [1.853, 0.997, 5.672], [0.482, 8.88, 11.478], [6.887, 7.276, 11.945], [1.983, 0.329, 13.101], [6.894, 3.968, 10.502], [2.231, 2.623, 11.031], [9.912, 2.078, 5.786], [6.963, 6.157, 5.73], [9.416, 3.494, 10.782], [0.737, 4.653, 8.974], [3.625, 4.202, 5.831], [1.872, 6.428, 7.23], [1.863, 8.034, 11.458], [7.764, 8.525, 9.012], [3.877, 9.286, 10.133], [5.853, 4.613, 9.44], [3.442, 1.851, 10.281], [3.558, 1.579, 7.6], [3.666, 2.724, 5.141], [10.11, 1.767, 16.324], [5.102, 9.738, 9.172], [3.251, 9.932, 12.603], [4.324, 0.111, 5.526], [2.386, 6.914, 5.746], [5.187, 4.408, 6.198], [7.48, 7.823, 7.633], [8.429, 7.122, 11.45], [4.714, 9.126, 6.071], [2.556, 3.998, 7.054], [8.735, 5.602, 11.968], [6.341, 4.148, 13.812], [8.142, 4.106, 11.511], [2.113, 1.838, 12.497], [6.7, 4.818, 6.575], [1.29, 4.928, 7.466], [6.432, 7.127, 20.01], [8.734, 9.789, 8.801], [6.432, 5.722, 23.871], [1.181, 8.476, 22.11], [1.15, 0.419, 16.51], [1.173, 5.749, 21.919], [2.948, 4.554, 20.215], [1.969, 0.541, 14.69], [8.165, 7.561, 18.179], [4.685, 8.478, 22.099], [4.684, 0.503, 21.914], [6.432, 0.472, 23.866], [2.367, 3.795, 15.69], [2.929, 5.724, 23.865], [9.934, 9.596, 22.408], [8.18, 1.759, 23.503], [4.748, 7.413, 18.179], [8.18, 7.008, 23.501], [1.232, 0.857, 19.836], [2.938, 9.847, 20.276], [1.479, 4.662, 18.104], [4.681, 1.761, 23.497], [4.68, 3.227, 22.108], [4.754, 0.759, 19.83], [6.4, 4.579, 20.3], [9.931, 8.161, 23.935], [2.935, 6.312, 16.308], [8.317, 0.927, 19.873], [6.429, 8.164, 23.922], [4.677, 6.022, 19.814], [4.681, 7.013, 23.492], [5.283, 3.065, 14.357], [6.429, 2.913, 23.932], [6.489, 1.925, 20.105], [1.177, 3.224, 22.108], [9.928, 5.719, 23.871], [8.187, 8.473, 22.11], [9.906, 8.656, 18.56], [9.926, 4.343, 22.401], [9.928, 2.911, 23.928], [7.53, 4.958, 18.042], [7.729, 7.97, 14.521], [8.182, 5.981, 19.71], [2.928, 4.344, 22.401], [9.922, 9.853, 20.248], [2.935, 8.163, 23.922], [2.948, 8.59, 18.63], [9.935, 0.471, 23.88], [6.451, 3.373, 18.656], [3.026, 1.932, 20.089], [2.929, 2.912, 23.928], [2.934, 9.596, 22.397], [8.187, 0.497, 21.923], [4.682, 5.748, 21.915], [9.901, 4.731, 20.223], [1.18, 1.76, 23.5], [2.936, 0.472, 23.864], [0.258, 5.548, 15.594], [2.769, 9.132, 16.465], [6.439, 9.882, 20.268], [3.084, 3.273, 18.582], [6.431, 4.344, 22.402], [8.178, 3.22, 22.108], [1.178, 7.01, 23.499], [9.873, 7.185, 20.003], [10.054, 1.863, 19.79], [8.179, 5.747, 21.919], [1.029, 5.964, 19.791], [4.718, 4.651, 18.217], [1.234, 9.931, 18.382], [1.177, 0.501, 21.919], [4.644, 9.914, 18.391], [6.438, 9.596, 22.397], [6.435, 8.697, 18.61], [5.434, 1.135, 15.67], [7.681, 0.968, 15.554], [6.328, 9.178, 16.545], [7.931, 2.06, 17.979], [2.925, 7.078, 19.991], [1.862, 1.792, 17.845], [5.81, 10.071, 14.074], [8.188, 10.132, 18.317], [4.81, 2.144, 18.077], [8.725, 0.881, 16.788], [6.288, 8.73, 14.908], [2.147, 7.77, 14.191], [4.883, 7.544, 14.95], [5.863, 5.992, 16.64], [3.259, 3.808, 13.511], [1.624, 5.098, 16.4], [1.11, 7.438, 18.243], [3.164, 7.809, 15.41], [8.903, 6.119, 14.499], [7.006, 5.05, 14.957], [9.924, 9.826, 16.621], [0.633, 10.133, 12.495]]}, "structure_after_r2SCAN": {"cell_angstrom": [10.5, 10.5, 29.0], "elements": "O O Si O O O O Si O O O Si O O O Si O Si Si O O O O O O O Si O Si Si O O O Si O O Si O Si O Si O O O O Si O O Si O Si O O O O Si O O Si O O Si Si O O Si Si O Si Si O O O O Hf O O O O O O O O O Hf Hf O Hf Hf O O Hf O Hf O O O Hf O Hf Hf O O O O O O Hf Hf O O O Hf Hf O O Hf O Hf O O Hf O O O Hf O O O O Hf Hf O Hf O O O Hf O O O O Hf Hf Ca O O O O O O O O V V O O Ca Ca V O V Ca O O O", "tags": "1000100110000110010010110010011010101111100110011111001110000100111100112212111222122212111221121121212122212211121212112222122111122211211121211111111111111111111111", "positions_angstrom": [[6.439, 9.005, 9.751], [10.329, 9.98, 5.29], [3.38, 1.358, 5.993], [6.757, 5.049, 8.187], [0.47, 9.404, 9.939], [6.169, 8.656, 5.49], [4.841, 9.188, 7.672], [3.395, 8.671, 11.54], [5.502, 5.167, 12.852], [3.032, 5.545, 5.065], [8.821, 7.913, 5.366], [7.364, 7.682, 6.033], [7.902, 3.769, 6.218], [8.474, 7.319, 9.869], [2.597, 4.084, 11.487], [0.332, 0.782, 6.108], [10.494, 8.426, 7.398], [4.327, 2.008, 8.943], [10.331, 9.633, 8.487], [9.469, 2.91, 8.214], [7.668, 3.518, 12.923], [4.723, 3.605, 8.814], [5.311, 5.876, 10.28], [5.448, 0.831, 9.124], [10.488, 4.592, 6.51], [1.016, 7.548, 5.099], [10.397, 3.345, 9.478], [3.54, 8.05, 5.727], [9.413, 3.357, 6.653], [5.527, 6.446, 11.8], [9.716, 8.02, 11.986], [0.295, 0.471, 7.712], [1.005, 2.307, 10.005], [10.304, 8.426, 5.768], [4.362, 7.503, 12.092], [1.853, 0.997, 5.672], [0.532, 8.871, 11.474], [6.929, 7.284, 11.97], [2.064, 0.325, 13.075], [6.921, 3.929, 10.496], [2.258, 2.627, 11.003], [9.912, 2.078, 5.786], [6.963, 6.157, 5.73], [9.451, 3.469, 10.783], [0.734, 4.668, 8.973], [3.625, 4.202, 5.831], [1.872, 6.428, 7.23], [1.907, 8.014, 11.454], [7.773, 8.511, 9.019], [3.896, 9.249, 10.107], [5.872, 4.595, 9.451], [3.47, 1.839, 10.274], [3.558, 1.579, 7.6], [3.666, 2.724, 5.141], [10.51, 2.041, 16.307], [5.12, 9.729, 9.167], [3.332, 9.958, 12.534], [4.324, 0.111, 5.526], [2.386, 6.914, 5.746], [5.187, 4.408, 6.198], [7.48, 7.823, 7.633], [8.463, 7.121, 11.457], [4.714, 9.126, 6.071], [2.556, 3.998, 7.054], [8.766, 5.59, 11.933], [6.445, 4.151, 13.852], [8.174, 4.088, 11.501], [2.113, 1.823, 12.445], [6.7, 4.818, 6.575], [1.29, 4.928, 7.466], [6.845, 7.435, 20.028], [8.74, 9.778, 8.811], [6.869, 6.048, 23.883], [1.619, 8.802, 22.122], [1.521, 0.691, 16.528], [1.611, 6.074, 21.931], [3.373, 4.88, 20.215], [2.168, 0.631, 14.644], [8.606, 7.874, 18.242], [5.123, 8.804, 22.11], [5.122, 0.828, 21.925], [6.87, 0.798, 23.878], [2.611, 4.024, 15.628], [3.367, 6.049, 23.877], [10.372, 9.922, 22.42], [8.618, 2.085, 23.515], [5.15, 7.7, 18.196], [8.618, 7.334, 23.512], [1.667, 1.164, 19.848], [3.399, 10.173, 20.272], [1.887, 4.922, 18.103], [5.119, 2.086, 23.509], [5.118, 3.552, 22.12], [5.191, 1.064, 19.836], [6.844, 4.892, 20.303], [10.369, 8.486, 23.947], [3.24, 6.536, 16.286], [8.744, 1.236, 19.892], [6.867, 8.489, 23.934], [5.087, 6.324, 19.832], [5.119, 7.338, 23.504], [5.425, 3.045, 14.41], [6.867, 3.239, 23.944], [6.923, 2.24, 20.112], [1.615, 3.549, 22.119], [10.366, 6.044, 23.883], [8.625, 8.798, 22.122], [10.345, 8.949, 18.598], [10.364, 4.668, 22.412], [10.366, 3.237, 23.94], [7.931, 5.286, 18.028], [8.003, 7.94, 14.502], [8.614, 6.29, 19.721], [3.366, 4.67, 22.412], [10.338, 10.173, 20.259], [3.372, 8.488, 23.934], [3.377, 8.894, 18.651], [10.372, 0.796, 23.891], [6.877, 3.692, 18.663], [3.453, 2.252, 20.105], [3.367, 3.238, 23.939], [3.372, 9.921, 22.408], [8.625, 0.823, 21.934], [5.12, 6.074, 21.927], [10.329, 5.042, 20.22], [1.617, 2.085, 23.511], [3.374, 0.797, 23.876], [0.506, 5.762, 15.664], [3.182, 9.394, 16.485], [6.861, 10.19, 20.272], [3.506, 3.563, 18.594], [6.869, 4.67, 22.414], [8.616, 3.545, 22.12], [1.616, 7.336, 23.511], [10.315, 7.495, 20.042], [10.488, 2.163, 19.761], [8.616, 6.073, 21.93], [1.461, 6.261, 19.802], [5.131, 4.941, 18.231], [1.656, 10.221, 18.408], [1.615, 0.827, 21.93], [5.094, 10.239, 18.351], [6.876, 9.921, 22.409], [6.862, 8.969, 18.635], [5.772, 1.181, 15.858], [8.036, 1.198, 15.617], [6.732, 9.306, 16.52], [8.36, 2.38, 17.98], [3.354, 7.409, 20.024], [2.325, 2.064, 17.825], [6.245, 10.238, 14.072], [8.572, 10.447, 18.322], [5.243, 2.438, 18.099], [9.113, 1.174, 16.823], [6.641, 8.86, 14.88], [2.412, 8.064, 14.247], [5.181, 7.759, 14.915], [6.162, 6.248, 16.625], [3.391, 3.666, 13.491], [1.922, 5.324, 16.388], [1.542, 7.729, 18.267], [3.476, 8.049, 15.422], [9.101, 6.037, 14.523], [7.136, 5.059, 14.976], [10.319, 10.11, 16.677], [0.71, 10.091, 12.53]]}, "run_times": ["melt and quench of 2 cells with the learned potential PET-MAD, 64 runs (166 atoms): 2,355 to 5,177 s each on 4 vCPUs (AMD EPYC, Intel Xeon).", "r²SCAN relaxation, 128 runs (166 atoms): 123 to 894 s each on 16 vCPUs (AMD EPYC, Intel Xeon).", "HSE06 single point, 4 runs (166 atoms): 862 to 1,132 s each on 16 vCPUs (Intel Xeon)."]}